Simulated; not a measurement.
{"series": "Permittivity and gap: rutile TiO₂ with 4 M for Ti and 1 Ti vacancy in 12 formula units, in the lowest arrangement found, stress-free", "what_changes": "M", "about": "These values are gathered from the members' own records, and the series may have further members that aren't given here. A pair of members is compared in the methods that have both. The methods disagree on it if two put it in opposite orders, each by more than any stated margin, and it's otherwise too close to tell if one is within that margin. Signs are counted likewise. A percentage is null where the mean size is within the margin. Agreement between methods doesn't show that they're right.", "quantities": [{"quantity": "1000 over the mean static permittivity", "methods_and_checks": ["DFT in VASP at 0 K, in small ordered cells, from structures that the learned potential PET-MAD proposed. Each functional has its own relaxations. A ferroelectric cell's permittivity is that of one frozen domain. So a dopant or strain that makes it more polar can lower it here, and yet raise it at room temperature, by bringing the Curie point nearer. No such permittivity has a check against measurements. Of the checks against measurements that bear on such cells, r²SCAN+rVV10 passed 1 and missed 3, as the members' records say. It missed the check of changes with doping and alloying. A doped cell is one arrangement in one shape of cell, either of which can decide the sign of a change. Undoped rutile TiO₂ is much too soft here. Its permittivity in r²SCAN+rVV10 is about 270 along a and 440 along c, against a measured 90 and 167 at room temperature, and 115 and 251 at 4 K (Samara and Peercy). So it probably turns polar too readily with strain or dopants. In PBEsol even the stress-free crystal distorts, by its vibration at (½, ½, ¼), which the real one doesn't."], "agreement": {"margin": 0.5, "all methods": {"on_each_pair's_order": {"agree": 4, "disagree": 2}}}}, {"quantity": "the permittivity between fields of ±1 MV/cm along the most polarisable axis", "methods_and_checks": ["DFT in VASP at 0 K, in small ordered cells, from structures that the learned potential PET-MAD proposed. Each functional has its own relaxations. Of the checks against measurements that bear on such cells, r²SCAN+rVV10 passed none and missed 1, as the members' records say. A doped cell is one arrangement in one shape of cell, either of which can decide the sign of a change."], "agreement": {"margin": 4.3, "all methods": {"on_each_pair's_order": {"agree": 6, "disagree": 0}}}}, {"quantity": "the gap, in eV", "methods_and_checks": ["DFT in VASP at 0 K, in small ordered cells, from structures that the learned potential PET-MAD proposed. Each functional has its own relaxations, but for the hybrids and any G₀W₀, which are on the r²SCAN+rVV10 structures. Of the checks against measurements that bear on such cells, HSE06 passed 1 and missed none, as the members' records say. A doped cell is one arrangement in one shape of cell, either of which can decide the sign of a change."], "agreement": {"margin": 0.02, "all methods": {"on_each_pair's_order": {"agree": 5, "disagree": 1}}}}]}